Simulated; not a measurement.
{"formula": "Rh3IrPt4", "space_group": "C2/m", "property": "relaxed structure and formation energy", "method": {"name": "r²SCAN", "program": "dft", "known_error": "On alloys and other crystals with few anions or none in our tests, it missed measured formation enthalpies by 0.05 eV per atom and volumes by 1.5% on average. Its competing phases and elements may have used any of our builds. Put on one zero, their energies agreed within 0.13 meV per atom in nine of ten, but about one magnetic run in fifty ended in another state."}, "notes": ["A learned potential took the relaxation's first steps, and DFT finished it. No distortion of lower symmetry was looked for, except any that an order of spins or orbitals brings, so the crystal may be unstable against one.", "The values with spin–orbit coupling rest on a further run, with no atom moved. All the others leave it out.", "The hull is built from a list of measured and predicted phases of these elements, in the same method. Most of those were relaxed by a learned potential and then loosely by DFT, which in a few left the potential's cell as it was.", "In our tests the cohesive energies of 22 transition metals missed by 0.4 eV per atom on average, and a compound carries its elements' errors in proportion.", "The states at the Fermi level are averaged over about 0.1 eV.", "A label such as Rh1 counts that element's sites, in the structure's order.", "The formation energy is relative to fcc Rh, fcc Ir and fcc Pt.", "Our list of phases has no other structure of this formula, so none was compared."], "values": {"formation_energy_eV_per_atom": 0.019, "energy_above_hull_meV_per_atom": 57, "cohesive_energy_eV_per_atom": 5.75, "band_gap_eV": 0.0, "states_at_fermi_level_per_eV_per_atom": 1.51, "unenhanced_sommerfeld_coefficient_mJ_per_K2_per_mol_of_atoms": 3.56, "density_g_per_cm3": 18.26, "volume_Å3_per_atom": 14.57, "magnetic_order": "none", "formation_energy_with_spin_orbit_eV_per_atom": 0.01, "band_gap_with_spin_orbit_eV": 0.0, "states_at_fermi_level_with_spin_orbit_per_eV_per_atom": 1.38, "dimensions_of_bonding": 3, "is_polar": false, "nearest_neighbours_Å": {"Rh–Pt": 2.72, "Ir–Pt": 2.73}, "neighbours": {"Rh1": "6 Pt (2 at 2.73 and 4 at 2.74 Å), 2 Rh at 2.75 Å and 4 Ir at 2.75 Å [cuboctahedron]", "Rh2": "6 Pt at 2.72 to 2.75 Å and 6 Rh at 2.75 Å [cuboctahedron]", "Ir": "6 Pt (4 at 2.73 and 2 at 2.74 Å), 2 Ir at 2.75 Å and 4 Rh at 2.75 Å [cuboctahedron]", "Pt1": "2 Ir at 2.73 Å, 4 Rh (3 at 2.73 and 1 at 2.75 Å) and 6 Pt (2 at 2.74 and 4 at 2.75 Å) [cuboctahedron]", "Pt2": "5 Rh (1 at 2.72 and 4 at 2.74 Å), 1 Ir at 2.74 Å and 6 Pt (2 at 2.74 and 4 at 2.75 Å) [cuboctahedron]"}, "lowest_mixture_of_other_formulas": [{"formula": "RhPt3", "space_group": "I4/mmm", "share_of_atoms": 0.5, "formation_energy_eV_per_atom": -0.025, "structure_is_from": "the Materials Project"}, {"formula": "Rh2IrPt", "space_group": "P4/mmm", "share_of_atoms": 0.5, "formation_energy_eV_per_atom": -0.05, "structure_is_from": "our own calculations"}], "energy_above_that_mixture_meV_per_atom": 57}, "structure": {"cell": {"a": 17.903, "b": 2.746, "c": 4.76, "beta": 95.09}, "sites": [["Rh", "2a", 0, 0, 0], ["Rh", "4i", 0.2507, 0, 0.75], ["Ir", "2d", 0, 0.5, 0.5], ["Pt", "4i", 0.1247, 0, 0.3753], ["Pt", "4i", 0.3745, 0, 0.1256]], "relaxed_in": "r²SCAN", "before_relaxation": {"source": "a calculated one from the Alexandria database", "space_group": "C2/m", "cell": {"a": 18.037, "b": 2.775, "c": 4.802, "beta": 95.09}, "sites": [["Rh", "2a", 0, 0, 0], ["Rh", "4i", 0.2507, 0, 0.7498], ["Ir", "2d", 0, 0.5, 0.5], ["Pt", "4i", 0.1245, 0, 0.3753], ["Pt", "4i", 0.3746, 0, 0.1258]]}}, "notes_on_the_results": {"notes": ["No lower state came from starting with parallel or opposed spins. The first, coarse run had moments, which died in the relaxation."]}, "run_times": {"relaxation_and_ground_state": ["The learned potential PET-MAD, first guess at the structure, which DFT may not use (8 atoms): 11 s on 4 vCPUs (AMD EPYC).", "r²SCAN single point, 19 runs (8 atoms): from 9 s (384 k-points, light settings) to 56 s (320 k-points, spin-polarised, light settings) on 4 vCPUs, summing to 7.8 min.", "r²SCAN single point, 4 runs: from 8 s (8 atoms, 900 k-points) to 34 s (16 atoms, 192 k-points, spin-polarised, light settings) on 16 vCPUs (AMD EPYC), summing to 75 s.", "r²SCAN relaxation, 3 runs (8 atoms, 4 steps): from 13 s (900 k-points) to 23 s (320 k-points, spin-polarised) on 16 vCPUs (AMD EPYC), summing to 53 s.", "r²SCAN single point with band energies (8 atoms, 392 k-points, bands at 477 k-points): 22 s on 16 vCPUs (AMD EPYC).", "r²SCAN single point with density of states (8 atoms, 225 k-points, 1,800-point k-mesh for the density of states): 8 s on 16 vCPUs (AMD EPYC).", "r²SCAN+SOC single point with density of states (8 atoms, 225 k-points, 1,800-point k-mesh for the density of states): 31 s on 16 vCPUs (AMD EPYC).", "Together these used 82 vCPU-minutes."]}}